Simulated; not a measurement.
{"formula": "Mn2HfF8", "space_group": "C2/m", "property": "refractive index and optical absorption", "method": {"name": "r²SCAN+U by independent particles, moved to HSE06's gap, without excitons, local fields, phonons or spin–orbit coupling", "program": "dft", "known_error": "We have no test on magnets, and in our tests on 54 other crystals with direct gaps over 1.2 eV, it missed the refractive index measured below the gap by 3% on average."}, "notes": ["In a magnet one shift for all transitions is crude, and those within an ion's own shell, which colour many such crystals, are missing.", "The onsets share the error of HSE06's gap. We have no test on such salts of divalent manganese, and in our tests on ten ionic halides without moments, to which it gave 4 to 6 eV, HSE06 was 1.1 to 2.6 eV narrower than the measured band gap.", "The remaining notes are on the crystal's structure and ground state.", "In our tests on five chlorides and bromides, the gap in r²SCAN with a U was up to 1.5 eV too narrow. We have tested no fluoride, whose gap may be several eV too narrow.", "r²SCAN+U can choose the wrong magnetic order, or give one to a crystal that really has none."], "structure": {"cell": {"a": 9.346, "b": 7.128, "c": 4.425, "beta": 102}, "sites": [["Mn", "4i", 0.3639, 0, 0.6828], ["Hf", "2a", 0, 0, 0], ["F", "4i", 0.1466, 0, 0.7327], ["F", "4i", 0.406, 0, 0.2218], ["F", "8j", 0.1205, 0.2043, 0.2432]], "relaxed_in": "r²SCAN+U (U = 1.7 eV on Mn)", "starting_structure": "a calculated one from the Alexandria database"}, "values": {"refractive_index_at_long_wavelengths": 1.53, "electronic_permittivity": 2.33, "refractive_index_at_589_nm": 1.54, "refractive_index_at_589_nm_by_polarisation": {"at 27° from c": 1.53, "along b": 1.54, "at 15° from a": 1.55}, "birefringence_at_long_wavelengths": 0.021, "birefringence_at_589_nm": 0.022, "abbe_number": 73, "onset_of_direct_absorption_at_1_per_μm_eV": 6.37, "onset_above_band_gap_eV": 0.56, "onset_of_direct_absorption_at_10_per_μm_eV": 7.71, "direct_absorption_at_589_nm_per_μm": 0, "efficiency_of_an_ideal_solar_cell_0.5_μm_thick_by_direct_absorption_percent": 0.0}, "ground_state": {"method": "r²SCAN+U", "program": "dft", "energy_above_hull_meV_per_atom": 45, "magnetic_order": "antiferromagnetic"}, "notes_on_the_results": {"notes": ["Every transition is moved up by 1.15 eV, which makes the least direct gap 5.88 eV, as in HSE06. The band gap in HSE06 is 5.81 eV, and without phonons nothing is absorbed between the two.", "The transition across r²SCAN+U's least direct gap is forbidden or nearly so: its Kane energy 2|p|²/m is under 0.01 eV. The first transition at that point whose mean Kane energy is 1 eV or more lies 2.62 eV higher.", "Direct absorption that is under 1 per μm, but can still matter in a thick piece, begins at the least direct gap of 5.88 eV.", "Some polarisation reaches 1 per μm at 6.35 eV, and at 6.56 eV all of them do, a spread of 0.20 eV. The first polarisation lies along b and the last at 25° from c, 90° apart.", "Up to 13 eV, the mean ε₂, smoothed by 0.1 eV, has peaks of 0.63 at 7.9 eV, 2.9 at 10.3 eV and 2.9 at 11.0 eV."]}, "run_times": {"this_property": ["HSE06 single point with band energies (22 atoms, 18 k-points, bands at 5 k-points, spin-polarised): 39 s on 16 vCPUs (AMD EPYC).", "r²SCAN+U single point with independent-particle optics (22 atoms, 144 k-points, 72-point k-mesh for the optics, 206 bands, k·p interpolation between the k-points, spin-polarised): 55 s on 16 vCPUs (AMD EPYC).", "r²SCAN+U single point with independent-particle optics (22 atoms, 144 k-points, 1 k-point for the optics, 71 empty bands, spin-polarised): 39 s on 16 vCPUs (AMD EPYC).", "Together these used 35 vCPU-minutes."]}}